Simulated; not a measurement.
{"formula": "HfIn", "space_group": "P4/mmm", "property": "orbital make-up of the electronic states", "method": {"name": "r²SCAN, with Löwdin's projections of the states", "program": "our DFT code", "known_error": "In our tests on 61 crystals, our DFT code and VASP agreed within 0.05 eV on a centre and 1 point on a share nine times in ten, but another choice of orbitals often changes a share by 10 to 60% of itself, and typically moves a centre by 0.1 eV, or by 0.3 for an early metal's d and 0.7 for a metal's p."}, "notes": ["Our DFT code projects the states on free atoms' orbitals, made orthogonal by Löwdin's method, and our own script averages over energy, so counts and shares are approximate.", "A shell's centre is the mean energy of the middle 80% of its filled states, over all its element's atoms, and its marks are the means around their 10% and 90% points. Its count includes its share of the bonds, so a formally empty shell has one too.", "Energies are from the Fermi level, and states are counted down to −17 eV. A shell may have gaps between its marks, so its centre is a mean and needn't be a level. Weight in a distant band can pull a mark far out, and the centre too.", "Densities of states are of both spins, and are converged to about 5%, except beside narrow peaks and in dips. Those at the Fermi level are averaged over about 0.1 eV, so beside a steep edge they take in its tail.", "The rest of the states lies in shells that aren't named, such as most elements' outer s, or in no orbital, as between the atoms. Most metals' empty p shells aren't projected on, so their neighbours' counts and shares take in part of that weight.", "These states are calculated without spin–orbit coupling, which would split Hf 5d and In 5p."], "caution": "The crystal's structure or ground state is in some doubt; see the notes after the results.", "structure": {"cell": {"a": 3.1, "c": 4.442}, "sites": [["Hf", "1a", 0, 0, 0], ["In", "1d", 0.5, 0.5, 0.5]], "relaxed_in": "r²SCAN", "starting_structure": "a calculated one, made by putting other elements into a structure from the Materials Project or the Crystallography Open Database and relaxing it with the learned potential PET-OMat"}, "values": {"filled_shells": {"Hf 5d": {"electrons_per_atom": 3.1, "centre_eV": -1.8, "lower_mark_eV": -5.3, "upper_mark_eV": -0.3}, "In 5s": {"electrons_per_atom": 1.0, "centre_eV": -6.39, "lower_mark_eV": -8.9, "upper_mark_eV": -3.0}, "In 5p": {"electrons_per_atom": 2.3, "centre_eV": -3.2, "lower_mark_eV": -7.2, "upper_mark_eV": -0.9}}, "states_at_the_fermi_level_per_eV_per_atom": 0.53, "mean_states_per_eV_per_atom_in_ranges_from_the_fermi_level": {"−1.5 to 0 eV": 0.68, "−0.3 to 0 eV": 0.61, "0 to 0.3 eV": 0.51, "0 to 1.5 eV": 0.49}, "shares_at_the_fermi_level_percent": {"Hf 5d": 76, "In 5p": 15, "In 5s": 2, "the rest": 6}, "states_at_the_fermi_level_per_eV_per_atom_of_its_element": {"Hf 5d": 0.81, "In 5s": 0.02, "In 5p": 0.16}}, "ground_state": {"method": "r²SCAN", "program": "our DFT code", "energy_above_hull_meV_per_atom": 0, "magnetic_order": "none"}, "notes_on_the_results": {"notes": ["Within 1.5 eV of the Fermi level the density of states, per eV and atom and averaged over about 0.1 eV, is highest (0.99) at −0.75 eV. It stays above half of that from −1.18 to +0.47 eV. Within 1.5 eV of the Fermi level it is lowest (0.37) at +1.00 eV.", "The remaining notes are on the crystal's structure and ground state.", "Learned potentials relaxed some other structures of this formula and put them higher, and DFT didn't calculate them, so one may still be lower."]}, "run_times": {"this_property": ["Our DFT code, r²SCAN single point with density of states (2 atoms, 968 k-points, 6,615-point k-mesh for the density of states): 14 s on 4 vCPUs (AMD EPYC)."]}}